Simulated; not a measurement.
{"formula": "Co5Si2B", "space_group": "I4/mcm", "property": "magnetocrystalline anisotropy and orbital moments", "method": {"name": "r²SCAN with spin–orbit coupling, in the projected form, by second variation, summed by tetrahedra, without the spins' canting", "program": "dft", "known_error": "On 20 ferromagnetic metals in our tests, given their measured structures and orders, it had the measured easy direction for 16 and the anisotropy constant within a factor of two for 10, but another order can reverse its sign. r²SCAN has no unique form for spins that can tilt. On 60 random magnets with small cells, in the DFT code but with smearing, older PAW data and coarser k-meshes, the spin–orbit part in its multicollinear form, which we trust less, differed from the projected form's by a median of 21%, and had the other sign for 6."}, "notes": ["The anisotropy field is 2K/M, the magnetic hardness is √(K/μ₀M²), and the bound on the energy product is for a coercivity as large as that field.", "The anisotropy is for 0 K, and includes the dipolar energy. We haven't tested the orbital moments against measurements.", "An element's sites are numbered as they come in the structure.", "The remaining notes are on the crystal's structure and ground state.", "r²SCAN puts the magnetic metals Cr, Fe and Co too low in energy beside many of their compounds, so one that has been made can seem unstable, most of all where that element is among its competing phases.", "r²SCAN can give a metal moments that are too large, or that the real one lacks, and can choose the wrong order."], "structure": {"cell": {"a": 8.551, "c": 4.343}, "sites": [["Co", "4b", 0, 0.5, 0.25], ["Co", "16k", 0.0732, 0.2052, 0], ["Si", "8h", 0.1684, 0.6684, 0], ["B", "4a", 0, 0, 0.25]], "relaxed_in": "r²SCAN", "starting_structure": "a calculated one from the Open Quantum Materials Database"}, "values": {"anisotropy_constant_MJ_per_m3": 0.4, "anisotropy_energy_meV_per_magnetic_atom": 0.04, "easy_axis": "c", "direction_is_clear_of_the_k_point_error": true, "anisotropy_field_T": 1.3, "magnetic_hardness_parameter": 0.92, "bound_on_the_energy_product_kJ_per_m3": 118, "spin_magnetisation_T": 0.77, "orbital_moments_μB": {"spins along c": {"Co1": 0.046, "Co2": 0.024, "B": -0.003}, "spins along a": {"Co1": 0.038, "Co2": 0.026, "B": -0.001}}}, "ground_state": {"method": "r²SCAN", "program": "dft", "energy_above_hull_meV_per_atom": 27, "magnetic_order": "ferromagnetic"}, "notes_on_the_results": {"notes": ["Spin–orbit coupling is added to the collinear state by second variation. In r²SCAN the spin moments within atomic spheres are Co1 1.45, Co2 1.06, Si −0.03, B −0.04 μB.", "The easy axis is c. Spins at right angles to it, along a, cost 0.0400 meV per magnetic atom more, so K = 0.40 MJ/m³, to within about 0.04 from the k-points and how they are summed.", "In meV per magnetic atom, the energy along a less that along c is made of +0.0348 from spin–orbit coupling in second variation with smearing, −0.0004 from removing the smearing and +0.0056 from the dipolar fields between the atoms (without a sample's shape). Half the change in each element's spin–orbit energy is Co +0.0322, Si +0.0014, B −0.0001. That splits what two elements cause together equally between them, and would add up to the first part if second order were exact.", "Orbital moments are means over a site's atoms, projected on orthogonalised (Löwdin) atomic orbitals, in second variation, and positive where parallel to the atom's spin.", "The dipolar part is summed over the spin density of the run without spin–orbit coupling. It leaves out each atom's field on itself, taking an atom to be all the points that lie nearest to it. With touching spheres as the atoms, it would be +0.0055 meV per magnetic atom, in place of +0.0056.", "In its projected form, r²SCAN sees the spin density only along the direction that is being tested, so a tilt of the spins away from that direction has no exchange field. Symmetry lets the spins cant when they lie along some of these directions. The projected form leaves out the energy of that canting, which can exceed the whole anisotropy, and reverse its sign.", "The finest k-mesh has 2,880 points. The directions' energies are summed on it by tetrahedra, which have no smearing but converge more slowly with the k-mesh. The density, the spin and orbital moments and the elements' shares have a Gaussian smearing of 0.1 eV. The PAW data and the cutoff, of 561 eV, are the defaults of the DFT code."]}, "run_times": {"this_property": ["r²SCAN single point (16 atoms, 360 k-points, spin-polarised): 25 s on 8 vCPUs (Intel Xeon).", "NumPy and SciPy, dipolar sum over the spin density: 6 s on 8 vCPUs (Intel Xeon).", "r²SCAN single point with force-theorem magnetic anisotropy, continued from the converged state (16 atoms, 360 k-points, 2,880-point k-mesh for the non-self-consistent bands, spin-polarised): 3.9 min on 8 vCPUs (Intel Xeon).", "Together these used 35 vCPU-minutes."]}}